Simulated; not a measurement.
{"formula": "Hf3Zr2N4", "space_group": "C2/m", "property": "relaxed structure and formation energy", "method": {"name": "r²SCAN", "program": "dft", "known_error": "On compounds other than oxides and halides in our tests, it missed measured formation enthalpies by 0.06 eV per atom and volumes by 1.6% on average. Its competing phases and elements may have used one too. Put on one zero, their energies agreed within 0.13 meV per atom in nine of ten, but about one magnetic run in fifty ended in another state."}, "notes": ["A learned potential took the relaxation's first steps, and DFT finished it. No distortion of lower symmetry was looked for, except any that an order of spins or orbitals brings, so the crystal may be unstable against one.", "The values with spin–orbit coupling rest on a further run, with no atom moved. All the others leave it out.", "The hull is built from a list of measured and predicted phases of these elements, in the same method. Most of those were relaxed by a learned potential and then loosely by DFT, which in a few left the potential's cell as it was.", "In our tests the cohesive energies of 22 transition metals missed by 0.4 eV per atom on average, and a compound carries its elements' errors in proportion.", "The states at the Fermi level are averaged over about 0.1 eV.", "A label such as Hf1 counts that element's sites, in the structure's order.", "The formation energy is relative to hcp Hf, ω-Zr (lower in r²SCAN than its usual form) and N₂ molecules.", "Our list of phases has no other structure of this formula, so none was compared."], "values": {"formation_energy_eV_per_atom": -1.727, "energy_above_hull_meV_per_atom": 44, "cohesive_energy_eV_per_atom": 7.24, "band_gap_eV": 0.0, "states_at_fermi_level_per_eV_per_atom": 0.33, "unenhanced_sommerfeld_coefficient_mJ_per_K2_per_mol_of_atoms": 0.77, "density_g_per_cm3": 10.9, "volume_Å3_per_atom": 13.11, "magnetic_order": "none", "formation_energy_with_spin_orbit_eV_per_atom": -1.724, "band_gap_with_spin_orbit_eV": 0.0, "states_at_fermi_level_with_spin_orbit_per_eV_per_atom": 0.33, "dimensions_of_bonding": 3, "is_polar": false, "nearest_neighbours_Å": {"Hf–N": 2.21, "Zr–N": 2.27}, "neighbours": {"Hf1": "6 N (2 at 2.23 and 4 at 2.25 Å), 8 Hf (6 at 3.20 and 2 at 3.22 Å) and 4 Zr at 3.23 Å [HfN₆ octahedron]", "Hf2": "5 N (1 at 2.21, 2 at 2.22 and 2 at 2.29 Å), 5 Zr (1 at 3.15, 2 at 3.26 and 2 at 3.27 Å) and 7 Hf (4 at 3.20, 1 at 3.22 and 2 at 3.23 Å)", "Zr": "4 N (2 at 2.27, 1 at 2.33 and 1 at 2.38 Å), 5 Zr (2 at 3.12, 2 at 3.20 and 1 at 3.33 Å) and 7 Hf at 3.15 to 3.27 Å", "N1": "3 Hf (2 at 2.22 and 1 at 2.23 Å) and 3 Zr (2 at 2.27 and 1 at 2.33 Å)", "N2": "5 Hf (1 at 2.21, 2 at 2.25 and 2 at 2.29 Å) and 1 Zr at 2.38 Å"}, "lowest_mixture_of_other_formulas": [{"formula": "HfZrN2", "space_group": "P6_3/mmc", "share_of_atoms": 0.533, "formation_energy_eV_per_atom": -1.97, "structure_is_from": "Alexandria"}, {"formula": "Hf3N2", "space_group": "R-3m", "share_of_atoms": 0.333, "formation_energy_eV_per_atom": -1.608, "structure_is_from": "the Materials Project"}, {"formula": "Zr2N", "space_group": "P4_2/mnm", "share_of_atoms": 0.133, "formation_energy_eV_per_atom": -1.38, "structure_is_from": "the Materials Project"}], "energy_above_that_mixture_meV_per_atom": 44}, "structure": {"cell": {"a": 10.627, "b": 3.203, "c": 7.936, "beta": 119.16}, "sites": [["Hf", "2a", 0, 0, 0], ["Hf", "4i", 0.2019, 0, 0.8013], ["Zr", "4i", 0.3944, 0, 0.6005], ["N", "4i", 0.1983, 0, 0.289], ["N", "4i", 0.3959, 0, 0.0904]], "relaxed_in": "r²SCAN", "before_relaxation": {"source": "a calculated one from the Alexandria database", "space_group": "C2/m", "cell": {"a": 10.676, "b": 3.22, "c": 7.949, "beta": 119.2}, "sites": [["Hf", "2a", 0, 0, 0], ["Hf", "4i", 0.2028, 0, 0.8028], ["Zr", "4i", 0.3944, 0, 0.6021], ["N", "4i", 0.1997, 0, 0.2898], ["N", "4i", 0.3956, 0, 0.0913]]}}, "notes_on_the_results": {"notes": ["The relaxed crystal is itself among the listed phases, one from Alexandria.", "No lower state came from starting with parallel or opposed spins."]}, "run_times": {"relaxation_and_ground_state": ["The learned potential PET-MAD, first guess at the structure, which DFT may not use (9 atoms): 19 s on 4 vCPUs (AMD EPYC).", "r²SCAN single point, 3 runs (9 atoms): from 8 s (288 k-points, light settings) to 18 s (108 k-points, spin-polarised) on 4 vCPUs (AMD EPYC), summing to 36 s.", "r²SCAN single point, 9 runs: from 5 s (9 atoms, 288 k-points, spin-polarised, light settings) to 22 s (18 atoms, 144 k-points, spin-polarised, light settings) on 16 vCPUs (AMD EPYC), summing to 1.8 min.", "r²SCAN relaxation, 2 runs (9 atoms): 12 s (300 k-points, 6 steps) and 14 s (735 k-points, 4 steps) on 16 vCPUs (AMD EPYC).", "r²SCAN single point with band energies (9 atoms, 400 k-points, bands at 482 k-points): 8 s on 16 vCPUs (AMD EPYC).", "r²SCAN single point with density of states (9 atoms, 144 k-points, 1,152-point k-mesh for the density of states): 11 s on 16 vCPUs (AMD EPYC).", "r²SCAN+SOC single point with density of states (9 atoms, 144 k-points, 1,152-point k-mesh for the density of states): 24 s on 16 vCPUs (AMD EPYC).", "Together these used 51 vCPU-minutes."]}}